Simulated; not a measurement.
{"formula": "BaRh2GeP", "space_group": "I4mm", "property": "surface energy and work function", "of": {"face": "(1 0 1)", "terminations": ["half a plane of Ba, with Rh at 0.91 Å beneath it as cut", "half a plane of Ba, with Rh at 1.01 Å beneath it as cut"]}, "method": {"name": "r²SCAN on a slab", "program": "dft", "known_error": "In our r²SCAN tests, work functions were 0.2 eV too low on average and up to 0.7 (37 faces of 16 crystals), and five elements' mean surface energies within 21% of measurement; compounds' are untested."}, "notes": ["The surface stress is rough: in our test on one face of a metal, it went from 0.8 to 1.9 N/m with the mesh and the thickness.", "The cut leaves half of one plane on each side, and a face that ends in a whole plane can have very different values.", "The slab's two sides differ, so its energy and stress are their means, and any pair of numbers is in the order of the terminations.", "The slab is bare and stoichiometric. A learned potential (PET-OMat) chose its cut and starting positions, from which r²SCAN relaxed it, with its middle held. A reconstruction may have been missed, and no other thickness was tried."], "caution": "Some of these results are doubtful; see the notes after them.", "structure": {"cell": {"a": 4.014, "c": 12.941}, "sites": [["Ba", "2a", 0, 0, 0], ["Rh", "4b", 0, 0.5, 0.2368], ["Ge", "2a", 0, 0, 0.3461], ["P", "2a", 0, 0, 0.6482]], "relaxed_in": "r²SCAN", "starting_structure": "a calculated one from the Open Quantum Materials Database", "slab": {"atoms": 40, "thickness_A": 15.3, "surface_cell": {"a": 7.07, "b": 8.03, "gamma": 73.5}}}, "values": {"mean_surface_energy_J_per_m2": 1.16, "work_function_eV": [2.78, 2.66], "mean_tensile_surface_stress_averaged_over_directions_N_per_m": 0.5, "outer_atoms_move_out_from_slab_middle_A": [{"Ba": -0.09}, {"Ba": -0.21}]}, "ground_state": {"method": "r²SCAN", "program": "dft", "energy_above_hull_meV_per_atom": 0, "magnetic_order": "none"}, "notes_on_the_results": {"notes": ["Those differ slightly, which adds to the error of any difference between the runs, and can by itself fail a check.", "The cut breaks 7.4 Ba–Ge (3.47 Å), 7.4 Ba–P (3.43 Å), 7.4 Rh–Rh (2.84 Å), 3.7 Rh–Ge (2.46 Å) and 3.7 Rh–P (2.31 Å) bonds per nm², for the two new faces together.", "Another cut of this face gives 1.17 J/m², as the mean of its two sides."]}, "run_times": {"this_property": ["The learned potential PET-OMat, first guess at the structure, which DFT may not use (5 atoms): 29 s on 4 vCPUs (AMD EPYC).", "The learned potential PET-OMat, screening and relaxations of candidate slabs, 3 runs (at most 112 atoms): from 34 s (1 face) to 2.0 min (12 faces) on 16 vCPUs (AMD EPYC), summing to 3.5 min.", "r²SCAN relaxation in a fixed cell (20 atoms, 49 k-points, cell with vacuum, 3 steps): 57 s on 16 vCPUs (AMD EPYC).", "r²SCAN single point (20 atoms, 100 k-points, cell with vacuum): 39 s on 16 vCPUs (AMD EPYC).", "r²SCAN single point, 5 runs: from 38 s (10 atoms, 952 k-points) to 67 s (40 atoms, 56 k-points, cell with vacuum) on 16 vCPUs, summing to 4.4 min.", "r²SCAN single point, 2 runs (5 atoms): 1.9 min (1,904 k-points) and 1.9 min (1,932 k-points) on 4 vCPUs (Intel Xeon).", "r²SCAN relaxation in a fixed cell, 3 runs (cell with vacuum): from 36 s (20 atoms, 81 k-points, 5 steps) to 7.5 min (40 atoms, 30 k-points, 10 steps) on 16 vCPUs, summing to 9.0 min.", "Together these used 5.2 vCPU-hours.", "These runs were for 4 cuts of its faces together."]}}